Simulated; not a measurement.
{"formula": "GaAs", "space_group": "F-43m", "property": "the elastic constants, and the bulk, shear and Young's moduli", "method": {"name": "small strains, starting from the crystal as relaxed in BEEF-vdW", "program": "VASP 6.6.1", "run_in": "BEEF-vdW", "as_run": ["VASP strained the relaxed crystal, in BEEF-vdW."], "in_general": "The cell is strained slightly along each independent direction, its atoms are relaxed, and the elastic constants are read from the stresses, in the ground state's own method and magnetic order. The moduli are Hill's means for a dense polycrystal at 0 K. They say how a perfect crystal gives at first, and nothing of when it yields or breaks. Our DFT code, VASP or ABINIT gives the forces and stresses, and our own scripts fit the constants to them. Outside our DFT code they also relax the atoms, and they correct VASP's stress for its cutoff."}, "notes": ["VASP strained the relaxed crystal, in BEEF-vdW."], "values": {"bulk_modulus_in_GPa": 56, "shear_modulus_in_GPa": 39, "Young's_modulus_in_GPa": 95}, "structure": {"cell": {"a": 5.787}, "sites": [["Ga", "4a", 0, 0, 0], ["As", "4c", 0.25, 0.25, 0.25]], "relaxed_in": "BEEF-vdW", "starting_structure": "a measured one from the Crystallography Open Database"}, "notes_on_the_results": {"notes": ["Elastic constants in GPa (atoms relaxed under strains of about 2%): C₁₁ = 93.1, C₁₂ = 37.5, C₄₄ = 49.3.", "A polycrystal, by Hill's mean: bulk modulus 56.0 GPa, shear modulus 39.2 GPa, Young's modulus 95.4 GPa, Poisson's ratio 0.22."]}, "run_times": {"this_calculation": ["The learned potential PET-OMat, finite-difference Hessian to precondition DFT's relaxation, 2 runs (2 atoms): 10 s each on 4 vCPUs (AMD EPYC).", "VASP, BEEF-vdW relaxation in a fixed cell for the elastic constants, 2 runs (2 atoms, 20×20×20 k-mesh, 2 steps): 4.3 to 6.2 min each on 16 vCPUs (AMD EPYC).", "Together these used 2.8 vCPU-hours."]}}